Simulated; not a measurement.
{"formula": "PtGeS4", "space_group": "C2/m", "property": "electronic permittivity and Born charges", "method": {"name": "HSE06 perturbation theory, with the ions held, on the structure from r²SCAN+rVV10", "program": "dft", "known_error": "In our tests of HSE06 on 19 crystals without moments, the electronic permittivity was typically 2% from the measured one, and at worst 35% too low."}, "notes": ["The indices and the reflectance, at normal incidence, hold well below the gap and above the vibrations, and the polarisability is by Clausius and Mossotti's relation. A single permittivity is a mean over directions, and the single index and the reflectance follow from the mean electronic permittivity. The principal indices are listed lowest first, and the birefringence is their spread.", "Tensors have x along a and y in the plane of a and b, and a Born tensor is that of the atom at its site's listed position, with a row for each direction of the field. An element's sites are numbered in the structure's order.", "The structure's stability wasn't tested in HSE06.", "The values leave out spin–orbit coupling.", "The remaining notes are on the crystal's structure and ground state.", "The gap in r²SCAN+rVV10 is typically 20 to 30% too narrow, by our tests."], "caution": "Some of these results are doubtful; see the notes after them.", "structure": {"cell": {"a": 11.443, "b": 3.477, "c": 5.988, "beta": 100.33}, "sites": [["Pt", "2a", 0, 0, 0], ["Ge", "2d", 0, 0.5, 0.5], ["S", "4i", 0.1191, 0, 0.3687], ["S", "4i", 0.3859, 0, 0.1257]], "relaxed_in": "r²SCAN+rVV10", "starting_structure": "a calculated one from the Alexandria database"}, "values": {"electronic_permittivity": 8.72, "refractive_index": 2.95, "principal_refractive_indices": [2.382, 3.146, 3.254], "birefringence": 0.872, "reflectance_below_the_gap": 0.244, "electronic_polarisability_Å3_per_formula_unit": 20.1, "electronic_permittivity_tensor": [[5.84, 0, -0.82], [0, 10.6, 0], [-0.82, 0, 9.73]], "born_charges_e": [{"site": "Pt", "mean": 0.9, "tensor": [[-0.2, 0, -0.24], [0, 2.31, 0], [-0.34, 0, 0.59]]}, {"site": "Ge", "mean": 3.92, "tensor": [[1.66, 0, -1.01], [0, 4.84, 0], [-1.49, 0, 5.27]]}, {"site": "S1", "mean": -1.46, "tensor": [[-0.55, 0, 0.37], [0, -1.62, 0], [0.24, 0, -2.21]]}, {"site": "S2", "mean": -0.95, "tensor": [[-0.18, 0, 0.26], [0, -1.95, 0], [0.67, 0, -0.72]]}]}, "ground_state": {"method": "r²SCAN+rVV10", "program": "dft", "energy_above_hull_meV_per_atom": 12, "magnetic_order": "none"}, "notes_on_the_results": {"notes": ["Light that passes straight through the layers has indices of 3.145 and 3.254, which differ by 0.109.", "Where the gap without exact exchange is narrow or closed, as it is here, HSE06's electronic permittivity can be far off."]}, "run_times": {"this_property": ["HSE06 single point (6 atoms, 36 k-points): 5 s on 16 vCPUs (AMD EPYC).", "HSE06 DFPT permittivity and Born charges with their ground state (6 atoms, 36 k-points, further k-points of its own for the field's response): 1.7 min on 16 vCPUs (AMD EPYC).", "Together these used 29 vCPU-minutes."]}}